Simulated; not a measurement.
{"property": "core-level binding energies and their shifts (XPS)", "surface": "bare Pd(111)", "species": "O3 (ozone), after a reaction on the surface. It is split into O2 (bonded to the surface's Pd) and O (bonded to the surface's Pd). Within the adsorbate 1 O–O bond opened.", "structure_from": "r²SCAN+rVV10 in our DFT code relaxed it, after a search with a learned potential. That search was for the whole adsorbate and met this product on the way, so other products may lie lower, and the barrier to it wasn't calculated. In that functional it lies at -4.21 eV from the clean slab and the free adsorbate.", "series": ["Core levels of the products of the adsorption of oxidants on bare Pd(111), changing the oxidant", "Core levels of the products of the adsorption of O3 on the close-packed faces of bare metals, changing the metal"], "slab": "The slab was cut from the bulk crystal, with 4 atomic layers. The lowest 2 are held at the bulk's places. Here its cell has 64 Pd and 3 O in all, on 1.05 nm², which makes 0.95 of the added species per nm².", "definition": "A binding energy is the energy that takes one electron out of that atom's core shell, with the other electrons relaxed and the nuclei held, as in the main line of an X-ray photoelectron spectrum (XPS). It counts from the Fermi level. For a shift from a gas, the clean face's work function is added. A shift is this line less the other, so that a positive one is a higher binding energy. Its initial-state part is the change in the depth of the shell's Kohn–Sham level without a hole, and its final-state part is the rest, which is negative where the hole is better screened. Satellites, multiplets and vibrations are left out.", "method": "Plane-wave PAW DFT in VASP 6.6.1, in r²SCAN, RPBE and PBEsol, all on that one structure, with a cutoff of 450 eV, real-space projectors, Gaussian smearing of 0.15 eV, a shifted 3×3 mesh, and the Coulomb kernel cut off across the vacuum. The PAW files are Pd and O. Each energy is the difference of two self-consistent total energies, with and without the hole (ΔSCF). The hole is spherical and has no spin, and the rest of the core is frozen. The runs have no spin. The electron goes to the Fermi level. Our own classical correction, for a charge and its mirror image with the calculated dipole, takes out the repulsion of the hole's periodic images. Charges are Bader's, from critic2, and count the hole's own. They're only a rough guide to a shift, since a hole makes its atom's basin swell, and the border between two atoms of one element moves easily. So a species' gain of Bader electrons overstates what the hole draws from the slab, most of all where its atom is bonded to the surface. A bond here is a distance within about 0.4 Å of the sum of two covalent radii.", "scale": "The calculation gives only differences, so each functional is made to match one measured line of each element, which no shift depends on: O 1s at 539.9 eV in H2O gas (as given by Ozaki et al., 2016); Pd 3d5/2 at 335.08 eV from the Fermi level in palladium (as given by NIST Technical Note 1289).", "known_errors": "Our lab check was on faces of metals, clean and with atoms or small molecules. r²SCAN missed 19 measured shifts of the substrate's own top atoms by 0.07 eV on average, or 20% of their mean size (RPBE by 0.06 eV and PBEsol by 0.06 eV), and by 0.1 at most, and had the right sign in 15 of the 15 of 0.2 eV or more. It missed 34 binding energies by 0.20 eV on average, or 0.05% (RPBE by 0.26 eV and PBEsol by 0.27 eV), and by 0.7 at most. In a change of those from one species or surface to another it missed by 0.29 eV, or 23% of the changes' mean size. That met our own marks. On the molecules by which we chose the PAW files, r²SCAN's shifts differed on average from those of all-electron PySCF, whose whole core relaxes, by 0.03 eV for O (2%; 8 molecules; 0.05 eV in the final-state part alone) and 0.12 eV for Pd (in a shift of only 0.0; 2 molecules; 0.01 eV in the final-state part alone). In tests on Al, Cu or Ru, a line moved by 0.02 eV on average and 0.07 at most with the holes twice as far apart, at the same coverage (6 holes, in PBEsol); by 0.01 eV on average and 0.02 at most with a finer k-mesh (6 holes, in PBEsol); by 0.04 eV on average and 0.14 at most with a cutoff of 600 eV and exact projectors (6 holes, in r²SCAN). At the top of a tall species the holes' distance moved one by 0.11 eV. No thicker slab of a metal was tested. No shift of a surface species from a free molecule was checked against measurements, and such a one also has the error of the face's vacuum level. The lines are for this coverage, and include the field of the species in the other cells. In three PBEsol tests outside metals, a quarter of the coverage moved a line by 0.14 to 0.37 eV, or 14 to 27% of the species' change to the vacuum level. A line also depends on its structure: bonds 0.02 Å shorter moved one molecule's Hf 4f by 0.22 eV.", "substrate": {"about": "Its own lines are of a hole in a supercell of 64 atoms of the bulk crystal, at the slab's calculated lattice. The scales' crystals have lattices of their own, so even a pure metal's line can differ a little from the one that sets its scale.", "binding_energy_eV": {"Pd 3d5/2": {"r²SCAN": 335.09, "RPBE": 335.09, "PBEsol": 335.09}}, "clean_face's_work_function_eV": {"r²SCAN": 5.28, "RPBE": 5.08, "PBEsol": 5.4}, "work_function_with_the_species_in_r²SCAN_eV": 5.61}, "lines": [{"line": "O 1s", "atom": "O1", "which_is": "O, bonded to 3 Pd of the surface", "atoms_like_it_with_itself": 1, "bond_lengths_ang": {"surface Pd": [1.97, 1.97, 1.98]}, "height_over_the_clean_face's_outermost_heavy_atom_ang": 1.1, "binding_energy_eV": {"r²SCAN": 529.41, "RPBE": 529.57, "PBEsol": 529.8}, "shifts": [{"from": "free O3's O bonded to O", "eV": {"r²SCAN": -7.06, "RPBE": -6.93, "PBEsol": -6.57}, "initial-state_part_in_r²SCAN_eV": -1.35, "final-state_part_in_r²SCAN_eV": -5.71}], "in_r²SCAN": {"bader_charge_without_and_with_the_hole_e": [-0.7, -0.61], "species'_gain_of_bader_electrons_with_the_hole": 0.92, "correction_for_the_hole's_images_already_included_eV": 0.0}}, {"line": "O 1s", "atom": "O2", "which_is": "O in O2, bonded to O, and to 2 Pd of the surface", "atoms_like_it_with_itself": 1, "bond_lengths_ang": {"O": [1.35], "surface Pd": [2.11, 2.15]}, "height_over_the_clean_face's_outermost_heavy_atom_ang": 1.6, "binding_energy_eV": {"r²SCAN": 531.03, "RPBE": 531.18, "PBEsol": 531.42}, "shifts": [{"from": "free O3's O bonded to O", "eV": {"r²SCAN": -5.44, "RPBE": -5.32, "PBEsol": -4.96}, "initial-state_part_in_r²SCAN_eV": 0.11, "final-state_part_in_r²SCAN_eV": -5.55}], "in_r²SCAN": {"bader_charge_without_and_with_the_hole_e": [-0.33, -0.31], "species'_gain_of_bader_electrons_with_the_hole": 0.93, "correction_for_the_hole's_images_already_included_eV": 0.0}}, {"line": "O 1s", "atom": "O3", "which_is": "O in O2, bonded to O, and to Pd of the surface", "atoms_like_it_with_itself": 1, "bond_lengths_ang": {"O": [1.35], "surface Pd": [2.0]}, "height_over_the_clean_face's_outermost_heavy_atom_ang": 1.9, "binding_energy_eV": {"r²SCAN": 530.55, "RPBE": 530.68, "PBEsol": 530.86}, "shifts": [{"from": "free O3's O bonded to O", "eV": {"r²SCAN": -5.92, "RPBE": -5.82, "PBEsol": -5.52}, "initial-state_part_in_r²SCAN_eV": -0.59, "final-state_part_in_r²SCAN_eV": -5.33}], "in_r²SCAN": {"bader_charge_without_and_with_the_hole_e": [-0.29, -0.27], "species'_gain_of_bader_electrons_with_the_hole": 0.91, "correction_for_the_hole's_images_already_included_eV": 0.0}}, {"line": "Pd 3d5/2", "atom": "Pd4", "which_is": "surface Pd bonded to 9 Pd, and to O of the species", "atoms_like_it_with_itself": 6, "bond_lengths_ang": {"Pd": "2.70 to 2.86", "species O": [1.98]}, "height_over_the_clean_face's_outermost_heavy_atom_ang": 0.0, "binding_energy_eV": {"r²SCAN": 335.5, "RPBE": 335.45, "PBEsol": 335.43}, "shifts": [{"from": "the substrate's own line", "eV": {"r²SCAN": 0.41, "RPBE": 0.36, "PBEsol": 0.34}, "initial-state_part_in_r²SCAN_eV": 0.3, "final-state_part_in_r²SCAN_eV": 0.11}], "in_r²SCAN": {"bader_charge_without_and_with_the_hole_e": [0.24, 0.34], "range_of_the_like_atoms'_initial-state_shifts_from_this_one_eV": [-0.31, 0.15], "correction_for_the_hole's_images_already_included_eV": 0.0}}], "agreement_of_the_functionals": {"shifts_whose_sign_they_agree_on": 4, "shifts_whose_sign_they_disagree_on": 0, "their_mean_span": "0.36 eV, or 8% of the shifts' mean size"}, "clean_face's_top_atoms'_binding_energies_in_r²SCAN_eV": ["Pd bonded to 9 Pd, 0.0 Å deep: 334.83", "Pd bonded to 12 Pd, 2.2 Å deep: 335.02"], "structure": {"about": "In Å, with z along the outward normal. The atoms with lines are numbered, and the rest of the species and the slab's nearest atoms follow.", "cell_ang": [[11.004, 0.0, 0.0], [-5.502, 9.529, 0.0], [0.0, 0.0, 19.0]], "atoms": ["O1 0.00 0.00 0.00", "O2 -3.21 -2.99 0.51", "O3 -2.06 -3.66 0.74", "Pd4 0.02 -1.65 -1.10", "Pd -1.44 0.81 -1.08", "Pd 1.43 0.82 -1.07", "Pd -1.34 -4.02 -1.08", "Pd -4.14 -4.00 -1.09", "Pd -2.78 -1.62 -1.09", "Pd -0.02 -3.18 -3.32", "Pd 1.41 -4.00 -1.11", "Pd 2.78 -1.61 -1.13", "Pd 1.35 -0.80 -3.39", "Pd -1.41 -0.81 -3.35", "Pd 5.47 -1.58 -1.15", "Pd 2.77 3.15 -1.12", "Pd -5.51 -6.35 -1.13"]}, "run_times": ["the ground state of a slab in VASP, in PBEsol and then RPBE and then r²SCAN (67 atoms): 2,171 s on 16 vCPUs (AMD EPYC).", "a core hole of a slab in VASP, in PBEsol and then RPBE and then r²SCAN, 4 runs (67 atoms): 1,576 to 4,504 s each on 16 vCPUs (AMD EPYC, Intel Xeon)."]}